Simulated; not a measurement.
{"molecule": "SiFI2", "what": "The cross section and rate for the ionisation of fluorodiiodosilyl radical by electrons, with its polarisability, in the gas", "formula": "FI2Si", "about": "Each species is calculated as one molecule in vacuum, in its lowest form found. Molecules are chosen to fill series, and some have never been made.", "series": ["The ions of MFI2, in the gas", "The ions of SiI2X, in the gas", "The ions of SiFX2, in the gas", "The ions of SiFₙI2, in the gas", "The ions of SiF₃₋ₙIₙ, in the gas", "The ions of SiFIₙ, in the gas"], "method": {"structure": "The lowest form found of the neutral, a doublet, from starts that the learned potential OrbMol-v2 proposed. It was relaxed in ωB97X-D3(BJ), in PySCF.", "cross_section": "The binary-encounter-Bethe (BEB) model of Kim and Rudd (Phys. Rev. A 50, 3954), a formula with no fitted constant, on the binding and kinetic energies of Hartree–Fock orbitals from PySCF 2.15.1. Those are in def2-TZVP. The level with the largest share (88%) of the orbital that ωB97X-D3(BJ)'s ion lacks is moved to ωB97M-V's vertical ionisation energy, as is any that lies above that, and the others keep Hartree–Fock's energies, which are often too deep. The rates depend strongly on those levels, so they're rougher than the peak. It's the total over all the ions that a collision gives, but leaves out excitation followed by autoionisation. Orbitals of like energies are listed together. Atoms beyond Ne have that basis uncontracted, and SBKJC core potentials, after Huo and Kim (Chem. Phys. Lett. 319, 576). Ionisation from those cores is left out.", "on_G₀W₀'s_levels": "The same sum, on ωB97X-D3(BJ)'s orbitals in that basis, with their binding energies from PySCF's G₀W₀ (density-fitted, by analytic continuation), and with no level moved. Each estimates a band of the photoelectron spectrum, without spin–orbit coupling, though beyond about 20 eV a real band often breaks up into satellites. Levels that DFT puts deeper than 40 eV only keep DFT's energies, and are marked so. A level's make-up is Löwdin's, in the free atoms' orbitals. Each spin has levels of its own, which only roughly stand for the ion's multiplets.", "dipole_and_polarisability": "ωB97M-V without its VV10 term, in PySCF, with all electrons in x2c-TZVPPall and diffuse functions. The polarisability is the electronic part alone, from the dipole in small static fields."}, "checks_against_measurements": ["On 13 measured peak cross sections of main-group molecules (etchants, CO2 and halides of Si, Ga, Ge and Sn), BEB on Hartree–Fock's levels is off by a mean of 1.54 Å² (20.6%), and it misses the limits that were set beforehand (20% in values, 50% in their differences, and 85% of those with the right sign). Its mean signed error is -9.8%, and its largest is 3.71 Å². Its differences between related molecules are 38% off, and 10 of the 11 that are clearly not zero have the right sign. On those 13, BEB on G₀W₀'s levels is off by 22.7%, and misses the limits too. On 7 more (alcohols, oxides of nitrogen and C2H2), which are too few to judge, the two are off by 12.5% and 20.6%, or 16.1% and 19.5% with a rough value for SiMe4.", "The rates, and the cross sections away from the peak, aren't checked.", "On 240 measured photoelectron bands up to 20 eV, of 50 small closed-shell molecules with no metal (matched in order), G₀W₀ is off by a mean of 0.24 eV (1.6%) and at most 1.0 eV, which passes the limit of 3% that was set beforehand. On 58 measured first bands of closed shells, many with heavy atoms, G₀W₀ is off by a mean of 0.15 eV (1.3%) and at most 0.5 eV, which passes the limit of 3% that was set beforehand. Radicals' aren't checked.", "On 16 measured polarisabilities (of hydrides, halides, three metallocenes and OsO4), ωB97M-V is off by a mean of 0.31 Å³ (3.6%), which passes the limit of 6% that was set beforehand, as do its trends. It had no case like this one, so this counts as unchecked."], "vertical_ionisation_energy_eV": {"ωB97M-V": 8.45, "PBE0-D3(BJ)": 8.54, "r²SCAN-D4": 8.52, "B2GP-PLYP-D3(BJ)": 8.43, "CCSD(T)": 8.4}, "Hartree–Fock_orbitals_[binding_eV,kinetic_eV,electrons]": [[9.5, 17.4, 1, "moved to the ionisation energy"], [10.4, 14.0, 2], [10.7, 13.6, 2], [11.2, 13.2, 3], [12.0, 14.0, 1], [12.3, 17.3, 1], [12.8, 17.0, 1], [15.2, 19.6, 1], [16.3, 23.5, 1], [18.7, 78.6, 3], [19.0, 78.9, 1], [20.7, 68.8, 1], [21.2, 65.2, 1], [24.8, 10.6, 2], [25.6, 10.7, 2], [43.9, 102.5, 2], [716.0, 1013.4, 2]], "BEB_cross_section_Å²": {"10 eV": 0.22, "12 eV": 1.2, "15 eV": 3.63, "20 eV": 6.95, "30 eV": 10.9, "50 eV": 13.4, "70 eV": 13.4, "100 eV": 12.5, "200 eV": 9.35, "500 eV": 5.28, "1000 eV": 3.15}, "its_peak": {"eV": 60, "Å²": 13.5}, "BEB_rate_coefficient_for_Maxwellian_electrons_m³_per_s": {"kT = 2 eV": {"value": 6.4e-16, "with_the_methods'_highest_and_lowest_ionisation_energies": [6.2e-16, 6.4e-16]}, "kT = 3 eV": {"value": 4.6e-15, "with_the_methods'_highest_and_lowest_ionisation_energies": [4.5e-15, 4.6e-15]}, "kT = 5 eV": {"value": 2.6e-14, "with_the_methods'_highest_and_lowest_ionisation_energies": [2.6e-14, 2.6e-14]}, "kT = 10 eV": {"value": 1.2e-13, "with_the_methods'_highest_and_lowest_ionisation_energies": [1.1e-13, 1.2e-13]}}, "on_G₀W₀'s_levels": {"G₀W₀_levels_[binding_eV,kinetic_eV,electrons,make-up]": [[8.8, 19.4, 1, "46% I 5p, 28% Si 3p"], [10.0, 14.3, 2, "99% I 5p"], [10.3, 14.2, 2, "99% I 5p"], [10.8, 14.2, 3, "90% I 5p"], [11.3, 14.9, 1, "76% I 5p"], [11.8, 20.8, 1, "70% I 5p"], [12.2, 20.9, 1, "73% I 5p"], [14.4, 28.3, 1, "45% I 5p, 20% F 2p"], [14.9, 32.8, 1, "36% I 5p, 26% F 2p"], [16.3, 75.5, 4, "88% F 2p"], [18.6, 60.6, 2, "66% F 2p"], [21.6, 10.7, 2, "86% I 5s"], [22.2, 10.4, 2, "76% I 5s"], [37.5, 102.7, 2, "86% F 2s"], [674.3, 1012.9, 2, "100% F 1s", "DFT's"]], "BEB_cross_section_Å²": {"10 eV": 0.141, "12 eV": 1.42, "15 eV": 4.0, "20 eV": 7.56, "30 eV": 11.9, "50 eV": 14.5, "70 eV": 14.5, "100 eV": 13.5, "200 eV": 10.1, "500 eV": 5.7, "1000 eV": 3.4}, "its_peak": {"eV": 59, "Å²": 14.6}, "BEB_rate_coefficient_for_Maxwellian_electrons_m³_per_s": {"kT = 2 eV": 6.9e-16, "kT = 3 eV": 5e-15, "kT = 5 eV": 2.8e-14, "kT = 10 eV": 1.3e-13}, "agreement": "Its first level, at 8.82 eV, is 3% above ωB97M-V's vertical ionisation energy without its spin–orbit shift. Its peak is 8% above that on Hartree–Fock's levels, and its rate at kT = 3 eV is 9% above theirs."}, "in_ωB97M-V": {"dipole_moment_D": 0.81, "mean_polarisability_Å³": 15.0}, "atoms_in_ωB97X-D3(BJ)_Å": "Si 0.000 0.000 0.000; F 1.182 -0.850 -0.664; I 0.731 2.296 0.144; I -0.446 -0.928 2.184", "run_times": ["ωB97X-D3(BJ) relaxations of a neutral species, with its vibrations, and its single points in four functionals and with spin–orbit coupling, and its ions at that structure, its Hartree–Fock orbitals and its dipole in small fields, in PySCF (4 atoms): 567 s on 4 vCPUs (AMD EPYC).", "ωB97X-D3(BJ) single points of a neutral and its cation, with the neutral's Hartree–Fock orbitals and G0W0 levels, in PySCF (4 atoms): 53 s on 4 vCPUs (AMD EPYC)."]}